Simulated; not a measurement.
{"formula": "ScNi2Ag", "space_group": "P4/mmm", "property": "electric field gradients and quadrupole couplings", "method": {"name": "r²SCAN", "program": "our DFT code", "known_error": "In our tests on 74 crystals, 83 quadrupole couplings of various elements lay typically 10% from the measured ones, and within 25% four times in five, though small ones can be far off."}, "notes": ["The gradients are for atoms at rest. Vzz is the tensor's principal value of largest size. A coupling is the size of eQVzz/h, for the isotope's tabulated quadrupole moment Q (Stone, IAEA, INDC(NDS)-0833, 2021).", "The gradient at Ni is less sure than the known error says. In our repeats of gradients over 0.3 × 10²¹ V/m² that passed our other checks, our DFT code's and VASP's sizes differed by over a quarter at 17 of 48 sites of Ni and 12 of 44 of Ir, against 4% of all others."], "caution": "Some of these results are doubtful; see the notes after them.", "values": {"sites": {"Sc": {"Vzz_1e21_V_per_m2": -0.23, "asymmetry": 0.0, "Vzz_axis": "along c", "isotope": "45Sc", "quadrupole_coupling_size_MHz": 1.25, "highest_NQR_line_MHz": 0.268}, "Ni": {"Vzz_1e21_V_per_m2": -3.61, "asymmetry": 0.57, "isotope": "61Ni", "quadrupole_coupling_size_MHz": 14.1, "highest_NQR_line_MHz": 7.45}, "Ag": {"Vzz_1e21_V_per_m2": -3.68, "asymmetry": 0.0}}}, "structure": {"cell": {"a": 3.971, "c": 3.58}, "sites": [["Sc", "1a", 0, 0, 0], ["Ni", "2e", 0, 0.5, 0.5], ["Ag", "1c", 0.5, 0.5, 0]], "relaxed_in": "r²SCAN", "starting_structure": "a calculated one from the Alexandria database"}, "ground_state": {"method": "r²SCAN", "program": "our DFT code", "energy_above_hull_meV_per_atom": 140, "magnetic_order": "none"}, "notes_on_the_results": {"notes": ["At Ni and Ag, a coarser mesh of k-points may change the gradient by up to a quarter, or by 0.04 × 10²¹ V/m² where it is small."]}, "run_times": {"this_property": ["Our DFT code, r²SCAN single point with electric field gradients (4 atoms, 17,248 k-points): 35 s on 16 vCPUs (Intel Xeon).", "Our DFT code, r²SCAN single point with electric field gradients (4 atoms, 6,750 k-points): 40 s on 4 vCPUs (Intel Xeon).", "Together these used 12 vCPU-minutes."]}}